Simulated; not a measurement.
{"formula": "Ag2AlAsSe4", "space_group": "I-4", "property": "infrared spectrum", "method": {"name": "r²SCAN+rVV10, from the harmonic vibrations at Γ and the Born charges, with the response to a field in r²SCAN", "program": "dft", "known_error": "In our tests of r²SCAN on 200 measured infrared and Raman lines of 41 crystals, half of the frequencies were within 1.6% and nine in ten within 7%, soft ones worst, but no intensity was compared with a measurement."}, "notes": ["By symmetry, the optical modes are 3A, seen in Raman spectra alone; and 6B + 6E, seen in both Raman and infrared spectra.", "Only a few kinds of bond are examined in naming a mode's motion, so it may also stretch others.", "The lines are at their harmonic, transverse frequencies, and a negative one is imaginary. Stability away from Γ wasn't calculated. Intensities are areas, averaged over directions and for a mole of the formula as it's written. A relative one has the largest as 100, and is null where symmetry forbids the line. Brackets give the direction of the field that is absorbed. Only the main shares of the kinetic energy are given.", "The remaining notes are on the crystal's structure and ground state.", "r²SCAN+rVV10 puts Cu's and Ag's filled d levels too high, so such a compound's gap is typically 0.6 to 1.1 eV too narrow, and can close."], "caution": "Some of these results are doubtful; see the notes after them.", "values": {"infrared_active_lines": 12, "strongest_line_cm-1": 338, "its_intensity_km_per_mol": 641, "total_intensity_km_per_mol": 2158, "highest_polar_longitudinal_frequency_cm-1": 352, "lines": [{"frequency_cm-1": -14, "symmetry": "E (⊥ c)", "relative_intensity": 5, "raman_active": true, "kinetic_energy": "Ag 57%, Se 39%"}, {"frequency_cm-1": 47, "symmetry": "B (∥ c)", "relative_intensity": 0, "raman_active": true, "kinetic_energy": "Ag 55%, Se 28%"}, {"frequency_cm-1": 51, "symmetry": "B (∥ c)", "relative_intensity": 0, "raman_active": true, "kinetic_energy": "Ag 67%, Se 24%"}, {"frequency_cm-1": 67, "symmetry": "E (⊥ c)", "relative_intensity": 11, "raman_active": true, "kinetic_energy": "Se 48%, Ag 35%"}, {"frequency_cm-1": 128, "symmetry": "E (⊥ c)", "relative_intensity": 1, "raman_active": true, "kinetic_energy": "Se 50%, Ag 44%"}, {"frequency_cm-1": 141, "symmetry": "B (∥ c)", "relative_intensity": 7, "raman_active": true, "kinetic_energy": "Se 70%, Ag 24%"}, {"frequency_cm-1": 147, "symmetry": "A", "relative_intensity": null, "raman_active": true, "kinetic_energy": "Se 100%"}, {"frequency_cm-1": 148, "symmetry": "B (∥ c)", "relative_intensity": 13, "raman_active": true, "kinetic_energy": "Se 73%, Ag 18%"}, {"frequency_cm-1": 152, "symmetry": "E (⊥ c)", "relative_intensity": 9, "raman_active": true, "kinetic_energy": "Se 50%, Ag 24%, As 23%"}, {"frequency_cm-1": 161, "symmetry": "A", "relative_intensity": null, "raman_active": true, "kinetic_energy": "Se 100%"}, {"frequency_cm-1": 170, "symmetry": "E (⊥ c)", "relative_intensity": 77, "raman_active": true, "kinetic_energy": "As 48%, Se 46%"}, {"frequency_cm-1": 170, "symmetry": "B (∥ c)", "relative_intensity": 38, "raman_active": true, "kinetic_energy": "As 60%, Se 37%"}, {"frequency_cm-1": 200, "symmetry": "A", "relative_intensity": null, "raman_active": true, "kinetic_energy": "Se 100%"}, {"frequency_cm-1": 328, "symmetry": "B (∥ c)", "relative_intensity": 74, "raman_active": true, "kinetic_energy": "Al 81%, Se 17%", "motion": "stretches Al–Se"}, {"frequency_cm-1": 338, "symmetry": "E (⊥ c)", "relative_intensity": 100, "raman_active": true, "kinetic_energy": "Al 83%, Se 16%", "motion": "stretches Al–Se"}]}, "structure": {"cell": {"a": 6.054, "c": 11.308}, "sites": [["Ag", "2a", 0, 0, 0], ["Ag", "2c", 0, 0.5, 0.25], ["Al", "2b", 0, 0, 0.5], ["As", "2d", 0, 0.5, 0.75], ["Se", "8g", 0.2304, 0.2342, 0.618]], "relaxed_in": "r²SCAN+rVV10", "starting_structure": "a calculated one from the Alexandria database"}, "ground_state": {"method": "r²SCAN+rVV10", "program": "dft", "energy_above_hull_meV_per_atom": 127, "magnetic_order": "none"}, "notes_on_the_results": {"notes": ["The Born charges, as means over directions and each element's atoms, are 1.17 for Ag, 2.68 for Al, 2.87 for As and −1.97 for Se. A line's dipole needn't follow from the mean Born charges, since their principal values run from 0.73 to 1.32 for Ag, from 2.29 to 3.44 for Al and from −3.79 to −0.76 for Se.", "The lowest vibration at Γ, at 14i cm⁻¹, is too near zero to tell whether the crystal would distort."]}, "run_times": {"this_property": ["r²SCAN+rVV10 finite-difference Γ-point phonons with their ground state, 2 runs (8 atoms): 3.5 min (5×5×5 k-mesh) and 6.6 min (432 k-points) on 16 vCPUs (Intel Xeon).", "r²SCAN DFPT permittivity and Born charges with their ground state (8 atoms, 5×5×5 k-mesh, further k-points of its own for the field's response): 25 s on 16 vCPUs (AMD EPYC).", "Together these used 2.8 vCPU-hours."]}}